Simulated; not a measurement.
{"material": "amorphous SiO₂/largely crystalline HfO₂ with an oxide layer of 75% U and 25% Al", "family": "dipole layers between amorphous silica and largely crystalline hafnia", "design": {"dopant": "U", "codopant": "Al", "share": 25}, "added_cations_1e14_per_cm2": {"Al": 1.81, "U": 5.44}, "method": "Learned potentials made this structure. NEP89 quenched the two films, and PET-MAD relaxed them, and then, with every mass set to 25 u, melted the middle of the stack at 5000 K, held it at 3200 K for 4.5 ps, cooled it to 1400 K in 9 ps and then to 100 K, and relaxed it. r²SCAN at 500 eV (PAW, Γ point, dipole correction) then relaxed it for up to 12 steps, towards 0.12 eV/Å. Atoms tagged 0 stayed where the potentials put them, and those tagged 2 moved as one body. The undoped stacks' and crystalline oxides' values were calculated beforehand in the DFT code, with the same PAW files. A threshold shift is the vacuum step of a blank, which is the same stack with a layer of HfO₂, less this stack's.", "check_against_measurements": "This method missed its check: for six elements, differences between mean shifts were 0.32 V off, where 0.25 was allowed and predicting no change gives 0.44. That supports a large change's direction, and not its size. The other quantities are unchecked. Measured with Al alone, in other stacks: +40 mV for each 10¹⁴/cm² (Suarez-Segovia et al., IEEE Electron Device Letters), and +0.12 V for 0.56 nm of its oxide (Zheng et al., IEEE Transactions on Electron Devices, 2022). No measured shift was compared for U.", "limits": "There is no silicon channel, gate metal or fixed charge, and the layer was put at the interface by hand. The potentials have no explicit long-range electrostatics. PET-MAD's energies favour large dipoles more than r²SCAN's do, so it probably exaggerates differences between layers. The slab's free faces can set its gap. The melt's height is fixed by an assumed volume for each oxide, which the added thickness mostly repeats.", "note": "This is one small glass. Its step scatters from glass to glass by 0.6 to 1.2 V, depending on the layer, so only the mean of many is a prediction. A state's shares are as the DFT code divides it among the atoms, and another division would give other shares.", "zero_of_the_shifts": "The blank only adds HfO₂ to HfO₂, which should shift nothing, yet its vacuum step lies 0.26 ± 0.05 V from that of the stack with no layer, for an unknown cause. So the zero of these shifts is unsure by about that much, and those from the blank were mostly more negative than the measured ones. This layer's mean shift is negative from the blank and positive from the stack with no layer, so the calculation doesn't show which way it moves a threshold.", "threshold_shift_of_all_cells_V": {"mean": -0.113, "standard_error": 0.063, "cells": 118, "mean_from_the_stack_with_no_layer": 0.161}, "r2SCAN": {"vacuum_step_hafnia_less_silica_eV": -1.286, "slab_gap_eV": 1.259, "highest_filled_state_shares": {"O": 0.95, "Si": 0.0, "Hf": 0.04, "U": 0.01, "Al": 0.0}, "lowest_empty_state_shares": {"O": 0.09, "Si": 0.0, "Hf": 0.0, "U": 0.91, "Al": 0.0}, "threshold_shift_V": -0.572, "largest_force_left_eV_per_angstrom": 0.114, "dopants": {"Al": {"effective_coordination_number": 4.84, "oxygen_bond_angstrom": 1.876, "share_of_its_oxygens_on_Si": 0.1, "share_of_its_oxygens_on_Hf": 0.9}, "U": {"effective_coordination_number": 4.03, "oxygen_bond_angstrom": 1.978, "share_of_its_oxygens_on_Si": 0.23, "share_of_its_oxygens_on_Hf": 0.58}}, "Si_O_Si_bridges": 43, "oxygens_on_one_Si": 10, "O_O_bonds": 0}, "structure_from_the_learned_potentials": {"cell_angstrom": [10.5, 10.5, 30.0], "elements": "O O Si O Si O O O O O Si Si O O O O O O O Si O O Si O O O O O Si O O O O Si O Si O Si O O Si O O O Si O O O Si O Si Si Si Si Si O O O O O O O O O Si Si Si Si O Si O Si Hf O O O Hf Hf O O O O O O Hf Hf O O O O O O O O O O O O O O O Hf Hf O O Hf Hf O O Hf Hf O O O Hf O O Hf Hf Hf O Hf O O O O O Hf O O Hf Hf O Hf O O O O Hf Hf O O Hf Hf U O O O O O O O O U Al O O O O O U O O U U O O O O Al U O O", "tags": "00010011011110000011101100110101000001010110010010111111110011111000000011221221212122212111122122222211211112222122112211212112221121111212111211111111111111111111111111111", "positions_angstrom": [[3.497, 2.172, 6.234], [4.709, 10.22, 8.561], [0.591, 2.062, 8.596], [7.401, 2.556, 9.221], [2.102, 1.363, 6.244], [1.678, 7.81, 5.136], [0.855, 2.002, 10.168], [3.682, 5.712, 10.307], [9.574, 1.588, 8.252], [8.77, 0.734, 10.555], [6.758, 3.946, 9.693], [8.464, 5.796, 11.53], [5.421, 3.828, 10.611], [1.025, 2.388, 5.578], [9.637, 4.157, 6.327], [4.038, 8.484, 5.788], [7.383, 0.137, 8.203], [5.687, 0.768, 6.394], [5.494, 8.03, 15.912], [4.043, 4.43, 11.221], [9.57, 6.499, 10.556], [10.448, 8.305, 8.869], [4.597, 1.009, 9.532], [7.85, 4.599, 10.658], [1.365, 6.654, 7.516], [8.922, 6.267, 7.947], [7.782, 8.092, 9.609], [2.411, 7.889, 9.775], [2.509, 8.99, 5.894], [3.422, 6.338, 15.135], [2.26, 10.498, 5.369], [3.2, 0.939, 10.269], [4.19, 7.248, 8.165], [8.236, 1.189, 9.071], [9.948, 6.637, 5.601], [6.011, 10.142, 7.535], [7.526, 5.428, 5.907], [3.898, 7.203, 9.741], [5.747, 3.474, 6.309], [9.645, 0.543, 13.235], [4.978, 2.168, 6.848], [7.271, 6.859, 11.845], [9.108, 5.258, 12.896], [4.911, 2.234, 8.491], [9.001, 5.64, 6.456], [8.84, 4.739, 17.043], [5.216, 6.1, 6.269], [1.629, 1.094, 7.792], [9.899, 3.903, 13.335], [0.963, 3.523, 7.956], [4.217, 7.16, 16.348], [9.18, 7.304, 9.195], [6.255, 0.421, 12.063], [2.169, 1.858, 11.121], [6.75, 8.071, 10.905], [5.182, 7.876, 10.488], [4.132, 4.861, 12.784], [3.14, 8.061, 17.118], [6.573, 4.87, 8.362], [2.074, 9.091, 7.447], [6.814, 9.425, 11.798], [5.771, 0.98, 10.638], [9.65, 2.876, 12.069], [2.86, 3.329, 11.186], [9.015, 1.391, 12.02], [6.244, 4.941, 6.754], [4.938, 7.596, 6.796], [1.471, 7.997, 8.442], [6.199, 8.6, 7.069], [1.042, 6.544, 5.918], [1.518, 5.007, 5.634], [0.704, 3.779, 6.353], [1.145, 1.408, 19.61], [5.133, 0.574, 13.184], [6.355, 6.552, 23.049], [9.855, 4.029, 22.859], [8.757, 6.727, 18.455], [8.105, 5.437, 23.341], [8.101, 9.316, 24.795], [8.101, 4.956, 21.194], [6.355, 4.028, 22.857], [8.033, 10.244, 21.202], [2.855, 6.552, 23.05], [10.098, 2.888, 18.995], [4.604, 5.438, 23.341], [1.103, 0.19, 23.327], [8.108, 6.877, 24.861], [1.091, 8.18, 20.717], [9.854, 1.309, 23.041], [5.83, 3.579, 18.361], [10.134, 10.446, 19.009], [8.9, 7.813, 20.036], [2.742, 4.949, 18.998], [4.602, 9.317, 24.799], [4.605, 6.876, 24.864], [1.246, 5.358, 21.177], [6.352, 9.28, 22.845], [4.603, 4.063, 24.81], [9.855, 6.555, 23.039], [4.602, 1.621, 24.856], [9.855, 9.283, 22.843], [6.355, 8.027, 24.432], [10.176, 9.406, 17.301], [6.386, 1.294, 19.781], [2.855, 9.278, 22.845], [9.831, 9.349, 20.764], [9.9, 4.102, 20.709], [1.083, 2.819, 21.059], [3.603, 10.429, 15.257], [1.103, 5.437, 23.34], [9.855, 8.025, 24.426], [1.105, 4.064, 24.812], [1.104, 1.621, 24.858], [9.588, 10.12, 15.516], [2.855, 8.026, 24.432], [2.854, 1.304, 23.04], [6.928, 5.935, 18.538], [8.388, 1.122, 14.958], [9.854, 2.771, 24.439], [6.354, 2.77, 24.437], [6.107, 7.842, 20.264], [4.96, 6.501, 19.572], [8.103, 4.063, 24.813], [8.452, 2.482, 20.948], [2.853, 4.028, 22.856], [6.691, 5.474, 15.402], [4.114, 1.502, 17.13], [4.603, 0.188, 23.325], [1.1, 6.876, 24.861], [6.354, 1.304, 23.043], [3.072, 3.291, 17.64], [1.441, 6.669, 19.478], [8.104, 1.621, 24.859], [2.879, 3.896, 20.806], [1.446, 10.023, 16.629], [0.828, 1.787, 15.097], [1.105, 0.094, 21.241], [1.103, 9.316, 24.798], [3.384, 9.985, 17.5], [8.104, 0.191, 23.326], [7.465, 1.384, 12.673], [1.473, 9.018, 13.745], [6.15, 9.79, 20.348], [2.854, 2.77, 24.435], [10.236, 3.283, 16.915], [2.979, 2.395, 19.455], [5.485, 9.632, 18.174], [4.521, 5.321, 21.118], [1.771, 1.138, 12.479], [6.791, 10.492, 15.665], [10.209, 5.481, 19.21], [3.268, 2.575, 14.209], [1.396, 2.084, 17.555], [6.611, 2.896, 20.877], [2.701, 9.252, 20.83], [8.859, 1.849, 16.808], [0.952, 4.34, 13.613], [4.747, 2.816, 21.195], [3.325, 7.643, 19.9], [0.249, 7.586, 17.939], [1.211, 0.156, 14.368], [2.498, 10.223, 19.217], [9.24, 3.162, 14.638], [4.94, 1.315, 15.164], [2.925, 4.468, 14.478], [4.393, 10.15, 21.168], [6.485, 2.493, 15.217], [1.682, 4.278, 16.39], [4.691, 6.07, 17.483], [6.567, 9.093, 16.81], [6.397, 4.546, 16.877], [4.326, 3.888, 16.073], [8.183, 8.456, 17.326]]}, "structure_after_r2SCAN": {"cell_angstrom": [10.5, 10.5, 30.0], "elements": "O O Si O Si O O O O O Si Si O O O O O O O Si O O Si O O O O O Si O O O O Si O Si O Si O O Si O O O Si O O O Si O Si Si Si Si Si O O O O O O O O O Si Si Si Si O Si O Si Hf O O O Hf Hf O O O O O O Hf Hf O O O O O O O O O O O O O O O Hf Hf O O Hf Hf O O Hf Hf O O O Hf O O Hf Hf Hf O Hf O O O O O Hf O O Hf Hf O Hf O O O O Hf Hf O O Hf Hf U O O O O O O O O U Al O O O O O U O O U U O O O O Al U O O", "tags": "00010011011110000011101100110101000001010110010010111111110011111000000011221221212122212111122122222211211112222122112211212112221121111212111211111111111111111111111111111", "positions_angstrom": [[3.497, 2.172, 6.234], [4.709, 10.22, 8.561], [0.591, 2.062, 8.596], [7.406, 2.552, 9.247], [2.102, 1.363, 6.244], [1.678, 7.81, 5.136], [0.846, 2.005, 10.168], [3.658, 5.693, 10.291], [9.574, 1.588, 8.252], [8.755, 0.683, 10.536], [6.756, 3.948, 9.692], [8.468, 5.794, 11.529], [5.415, 3.821, 10.604], [1.025, 2.388, 5.578], [9.637, 4.157, 6.327], [4.038, 8.484, 5.788], [7.383, 0.137, 8.203], [5.687, 0.768, 6.394], [5.502, 7.928, 15.821], [4.031, 4.414, 11.195], [9.576, 6.49, 10.558], [10.448, 8.305, 8.869], [4.588, 1.008, 9.52], [7.84, 4.606, 10.661], [1.365, 6.654, 7.516], [8.922, 6.267, 7.947], [7.777, 8.072, 9.608], [2.41, 7.887, 9.776], [2.509, 8.99, 5.894], [3.433, 6.272, 15.037], [2.26, 10.498, 5.369], [3.193, 0.926, 10.257], [4.19, 7.248, 8.165], [8.236, 1.189, 9.071], [9.948, 6.637, 5.601], [6.011, 10.142, 7.535], [7.526, 5.428, 5.907], [3.888, 7.189, 9.736], [5.747, 3.474, 6.309], [9.609, 0.47, 13.182], [4.978, 2.168, 6.848], [7.284, 6.858, 11.861], [9.098, 5.224, 12.895], [4.911, 2.234, 8.491], [9.001, 5.64, 6.456], [8.788, 4.569, 16.991], [5.216, 6.1, 6.269], [1.629, 1.094, 7.792], [9.85, 3.842, 13.307], [0.963, 3.523, 7.956], [4.217, 7.085, 16.253], [9.185, 7.299, 9.194], [6.235, 0.393, 12.034], [2.16, 1.834, 11.108], [6.747, 8.045, 10.899], [5.181, 7.836, 10.492], [4.118, 4.848, 12.766], [3.137, 7.98, 17.024], [6.573, 4.87, 8.362], [2.074, 9.091, 7.447], [6.795, 9.405, 11.783], [5.758, 0.984, 10.629], [9.604, 2.829, 12.039], [2.857, 3.303, 11.192], [8.983, 1.344, 11.988], [6.244, 4.941, 6.754], [4.938, 7.596, 6.796], [1.471, 7.997, 8.442], [6.199, 8.6, 7.069], [1.042, 6.544, 5.918], [1.518, 5.007, 5.634], [0.704, 3.779, 6.353], [1.102, 1.31, 19.525], [5.108, 0.535, 13.157], [6.281, 6.493, 22.96], [9.781, 3.97, 22.771], [8.7, 6.658, 18.428], [8.031, 5.378, 23.253], [8.027, 9.257, 24.706], [8.04, 4.933, 21.068], [6.281, 3.969, 22.769], [7.973, 10.166, 21.098], [2.78, 6.493, 22.962], [10.009, 2.793, 18.877], [4.53, 5.379, 23.252], [1.029, 0.13, 23.238], [8.034, 6.818, 24.773], [1.033, 8.106, 20.639], [9.78, 1.25, 22.952], [5.585, 3.534, 18.356], [10.099, 10.358, 18.917], [8.851, 7.716, 20.0], [2.706, 4.88, 18.928], [4.528, 9.258, 24.71], [4.531, 6.818, 24.776], [1.169, 5.274, 21.093], [6.278, 9.221, 22.757], [4.529, 4.004, 24.722], [9.781, 6.496, 22.951], [4.528, 1.562, 24.767], [9.781, 9.224, 22.755], [6.281, 7.968, 24.343], [10.134, 9.302, 17.222], [6.262, 1.231, 19.75], [2.78, 9.219, 22.756], [9.767, 9.284, 20.686], [9.79, 4.013, 20.632], [0.996, 2.734, 20.944], [3.604, 10.34, 15.199], [1.029, 5.378, 23.251], [9.781, 7.966, 24.338], [1.031, 4.004, 24.723], [1.03, 1.562, 24.769], [9.542, 9.983, 15.422], [2.78, 7.967, 24.343], [2.78, 1.245, 22.951], [6.881, 5.804, 18.449], [8.352, 1.009, 14.896], [9.78, 2.712, 24.35], [6.28, 2.711, 24.349], [6.048, 7.753, 20.138], [4.877, 6.417, 19.48], [8.029, 4.004, 24.725], [8.297, 2.446, 20.854], [2.779, 3.969, 22.767], [6.698, 5.367, 15.404], [4.069, 1.418, 17.061], [4.529, 0.129, 23.237], [1.026, 6.817, 24.773], [6.28, 1.246, 22.954], [3.088, 3.253, 17.603], [1.367, 6.58, 19.431], [8.03, 1.562, 24.771], [2.801, 3.8, 20.738], [1.407, 9.928, 16.561], [0.778, 1.676, 15.063], [1.037, 0.025, 21.152], [1.029, 9.257, 24.709], [3.351, 9.897, 17.447], [8.03, 0.132, 23.237], [7.439, 1.352, 12.653], [1.379, 8.908, 13.672], [6.092, 9.697, 20.298], [2.78, 2.711, 24.347], [10.209, 3.177, 16.845], [2.94, 2.307, 19.382], [5.427, 9.543, 18.084], [4.492, 5.204, 21.014], [1.76, 1.087, 12.454], [6.732, 10.415, 15.605], [10.15, 5.377, 19.118], [3.268, 2.548, 14.087], [1.377, 2.046, 17.489], [6.447, 2.873, 20.778], [2.644, 9.164, 20.768], [8.88, 1.691, 16.732], [0.908, 4.241, 13.591], [4.615, 2.683, 21.21], [3.262, 7.552, 19.837], [0.185, 7.482, 17.861], [1.153, 0.046, 14.3], [2.454, 10.136, 19.149], [9.194, 3.086, 14.603], [4.897, 1.254, 15.116], [2.885, 4.414, 14.406], [4.325, 10.047, 21.079], [6.468, 2.402, 15.169], [1.714, 4.208, 16.296], [4.654, 5.966, 17.374], [6.528, 9.006, 16.743], [6.346, 4.432, 16.858], [4.313, 3.776, 15.969], [8.129, 8.379, 17.291]]}, "run_times": ["melt and quench of 2 cells with the learned potential PET-MAD, 64 runs (173 atoms): 2,999 to 6,741 s each on 4 vCPUs (AMD EPYC, Intel Xeon).", "r²SCAN relaxation, 126 runs (173 atoms): 633 to 6,068 s each on 16 vCPUs (AMD EPYC, Intel Xeon).", "HSE06 single point, 4 runs (173 atoms): 687 to 966 s each on 16 vCPUs (AMD EPYC, Intel Xeon)."]}